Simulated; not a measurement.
{"material": "TaNi₂Ga on diamond(110)", "family": "contacts to diamond", "design": {"semiconductor": "diamond", "face": "(110)", "contact": "TaNi2Ga", "termination": null}, "name": "TaNi₂Ga on diamond(110)", "semiconductor": "diamond", "semiconductor_face": "(110)", "contact": "TaNi2Ga", "contact_structure": "relaxed from COD 1522471", "contact_space_group": "Fm-3m", "spin": "none, so any magnetic order is left out", "terminating_element": null, "segregated_element": null, "method": "Periodic cells of alternating semiconductor and contact, each with two interfaces and its own orientation of the contact, which takes the strain. The learned potential PET-MAD chose each cell's endings and arrangement. Our DFT code then relaxed all but the semiconductor's middle in r²SCAN (PAW, 480 eV). A barrier joins r²SCAN's Fermi level to the bulk's HSE06 band edges through the electrostatic potential in that middle, with spin–orbit coupling in the valence edge. It and the interface energy are means of the cell's two interfaces. The interface energy is against the bulk semiconductor and the strained contact, whose strain energy is the learned potential's, at the chemical potentials given, which are in the middle of any range that is left free, and against the pure element for any added atoms. That with no reservoir has each cell at the potentials that favour it least, of those that the two crystals allow. A relaxation has settled once its forces are under 0.12 eV/Å and the next step promises under 0.03 eV, or once they are under 0.35 eV/Å and two steps have gained under 0.03 eV.", "check_against_measurements": {"summary": "This method failed its comparison with measurements on such contacts. Against published hole barriers of 38 contacts on bare or terminated diamond, it was 0.62 eV off (root mean square), and 0.31 eV too high on average. The difference between two contacts or terminations was 0.66 eV off, which ties with the 0.67 eV of predicting none. Compounds and interface energies are unchecked. That comparison came before terminated faces were made to keep their order, and a rerun of most of those cases was no better. The calculated gap is 5.30 eV, against a measured 5.47 (as quoted by Baumann and Nemanich, Journal of Applied Physics 83, 2072, 1998). So these values are this method's, and aren't known to be a real contact's.", "properties": {}}, "notes": ["every interface is clean and at 0 K; the search lets the outer 3 to 4 Å of each crystal mix, which for a reactive metal can take up most or all of the contact, as that may be only 11 Å thick", "the search is short and can miss the lowest arrangement, and the barriers have no image lowering or band bending", "the k-mesh is shifted to leave out the zone's centre, so states at a band's very edge aren't sampled; a negative barrier means that the Fermi level lies in the band, and its size is rough", "VASP supplied the band edges' small steps from the k-mesh to the true extrema, and the spin–orbit shift"], "electron_barrier_eV": 4.34, "hole_barrier_eV": 0.96, "hse06_band_gap_eV": 5.3, "interface_energy_J_per_m2": 3.63, "interface_energy_with_no_reservoir_J_per_m2": 3.79, "values_are": "means over the cells", "cells_without_a_result": 0, "barrier_standard_error_eV": 0.08, "barrier_standard_error_is": "from the 0.14 eV by which such a contact's cells usually scatter", "chemical_potentials_against_the_elements_eV": {"C": 0.0, "Ta": -0.49, "Ni": -0.25, "Ga": -0.49}, "cells": [{"contact_face": "(100)", "contact_strains_percent": [4.1, -1.8], "area_angstrom2": 53.8, "formula": "C144Ga15Ni24Ta15", "electron_barrier_eV": 4.48, "hole_barrier_eV": 0.82, "interface_energy_J_per_m2": 3.58, "k_mesh": [6, 2, 1], "largest_force_eV_per_angstrom": 0.331, "relaxation_settled": true, "thickest_mixed_layer_angstrom": 0.0, "contact_atoms": 54, "contact_atoms_over_3.6_angstrom_from_the_semiconductors": 33, "structure_from_the_learned_potential": {"lattice_angstrom": [[2.518, 3.561, 0.0], [-10.071, 7.121, 0.0], [-5.452, 3.008, 29.001]], "species": ["Ga", "Ga", "Ga", "Ta", "Ta", "Ta", "Ni", "Ni", "Ni", "Ni", "Ni", "Ni", "Ga", "Ta", "Ga", "Ta", "Ta", "Ga", "C", "C", "C", "C", "C", "C", "C", "C", "C", "C", "C", "C", "C", "C", "C", "C", "C", "C", "C", "C", "C", "C", "C", "C", "C", "C", "C", "C", "C", "C", "C", "C", "C", "C", "C", "C", "C", "C", "C", "C", "C", "C", "C", "C", "C", "C", "C", "C", "C", "C", "C", "C", "C", "C", "C", "C", "C", "C", "C", "C", "C", "C", "C", "C", "C", "C", "C", "C", "C", "C", "C", "C", "C", "C", "C", "C", "C", "C", "C", "C", "C", "C", "C", "C", "C", "C", "C", "C", "C", "C", "C", "C", "C", "C", "C", "C", "C", "C", "C", "C", "C", "C", "C", "C", "C", "C", "C", "C", "C", "C", "C", "C", "C", "C", "C", "C", "C", "C", "C", "C", "C", "C", "C", "C", "C", "C", "C", "C", "C", "C", "C", "C", "C", "C", "C", "C", "C", "C", "C", "C", "C", "C", "C", "C", "Ga", "Ta", "Ta", "Ga", "Ta", "Ga", "Ni", "Ni", "Ni", "Ni", "Ni", "Ni", "Ta", "Ta", "Ga", "Ta", "Ga", "Ga", "Ni", "Ni", "Ni", "Ni", "Ni", "Ni", "Ta", "Ta", "Ta", "Ga", "Ga", "Ga", "Ni", "Ni", "Ni", "Ni", "Ni", "Ni"], "cartesian_positions_angstrom": [[-3.983, 6.61, -11.668], [-7.568, 8.662, -11.639], [-0.985, 3.636, -11.589], [-7.173, 5.799, -11.642], [-0.49, 0.849, -11.557], [-3.729, 3.366, -11.484], [-2.462, 5.163, -10.207], [-5.82, 7.534, -10.234], [-5.152, 5.018, -10.264], [-8.995, 6.708, -10.111], [0.812, 2.599, -10.146], [-2.406, 1.728, -10.139], [-7.06, 5.766, -8.885], [-3.902, 6.674, -8.712], [-0.621, 0.662, -8.659], [-7.608, 8.449, -8.638], [-1.078, 3.525, -8.627], [-3.769, 3.787, -8.557], [-1.234, 5.278, -6.958], [-2.507, 2.632, -6.943], [-2.499, 6.166, -6.926], [-1.216, 1.834, -6.93], [-5.033, 6.184, -6.913], [-6.307, 5.346, -6.921], [-7.56, 6.241, -6.911], [-3.775, 5.346, -6.908], [-6.319, 8.961, -6.897], [0.016, 2.692, -6.872], [1.267, 1.832, -6.864], [-7.565, 9.772, -6.837], [-2.508, 7.109, -5.693], [-3.765, 4.423, -5.688], [-3.787, 7.977, -5.698], [-5.048, 7.119, -5.682], [1.264, 4.458, -5.68], [-2.51, 3.547, -5.678], [-7.547, 7.148, -5.675], [-6.294, 8.015, -5.67], [0.004, 0.037, -5.67], [-8.807, 8.021, -5.653], [-1.251, 4.444, -5.66], [0.006, 3.578, -5.64], [-2.524, 6.229, -4.415], [-3.782, 5.336, -4.414], [-6.292, 5.329, -4.42], [-1.261, 1.784, -4.412], [-6.283, 8.906, -4.406], [-5.042, 6.231, -4.416], [-7.542, 6.234, -4.414], [-2.521, 2.666, -4.409], [1.264, 1.783, -4.396], [-1.268, 5.338, -4.404], [-7.548, 9.794, -4.403], [0.003, 2.673, -4.39], [-7.553, 7.121, -3.147], [-6.294, 8.011, -3.147], [-2.518, 7.121, -3.147], [-3.777, 4.451, -3.147], [-5.036, 7.121, -3.147], [-3.777, 8.011, -3.147], [-2.518, 3.561, -3.147], [-1.259, 4.451, -3.147], [-7.553, 10.682, -3.147], [-8.812, 8.011, -3.147], [0.0, 3.561, -3.147], [-1.259, 0.89, -3.147], [-6.294, 8.902, -1.888], [-7.553, 6.231, -1.888], [-3.777, 5.341, -1.888], [-2.518, 6.231, -1.888], [-6.294, 5.341, -1.888], [-5.036, 6.231, -1.888], [-1.259, 5.341, -1.888], [-2.518, 2.67, -1.888], [-8.812, 8.902, -1.888], [-7.553, 9.792, -1.888], [-1.259, 1.78, -1.888], [0.0, 2.67, -1.888], [-7.553, 7.121, -0.629], [-6.294, 8.011, -0.629], [-2.518, 7.121, -0.629], [-3.777, 4.451, -0.629], [-5.036, 7.121, -0.629], [-3.777, 8.011, -0.629], [-2.518, 3.561, -0.629], [-1.259, 4.451, -0.629], [-7.553, 10.682, -0.629], [-8.812, 8.011, -0.629], [0.0, 3.561, -0.629], [1.259, 4.451, -0.629], [-6.294, 8.902, 0.629], [-7.553, 6.231, 0.629], [-3.777, 5.341, 0.629], [-2.518, 6.231, 0.629], [-6.294, 5.341, 0.629], [-5.036, 6.231, 0.629], [-1.259, 5.341, 0.629], [-2.518, 2.67, 0.629], [-8.812, 8.902, 0.629], [-7.553, 9.792, 0.629], [-1.259, 1.78, 0.629], [0.0, 2.67, 0.629], [-7.553, 7.121, 1.888], [-6.294, 8.011, 1.888], [-2.518, 7.121, 1.888], [-3.777, 4.451, 1.888], [-5.036, 7.121, 1.888], [-3.777, 8.011, 1.888], [-2.518, 3.561, 1.888], [-1.259, 4.451, 1.888], [-7.553, 10.682, 1.888], [-8.812, 8.011, 1.888], [0.0, 3.561, 1.888], [1.259, 4.451, 1.888], [-6.294, 8.902, 3.147], [-7.553, 6.231, 3.147], [-3.777, 5.341, 3.147], [-2.518, 6.231, 3.147], [-6.294, 5.341, 3.147], [-5.036, 6.231, 3.147], [-1.259, 5.341, 3.147], [-2.518, 2.67, 3.147], [-8.812, 8.902, 3.147], [-7.553, 9.792, 3.147], [-1.259, 1.78, 3.147], [0.0, 2.67, 3.147], [-8.807, 8.023, 4.394], [-7.549, 7.13, 4.392], [0.003, 0.011, 4.402], [0.006, 3.559, 4.402], [-6.292, 8.019, 4.404], [1.262, 4.454, 4.408], [-5.036, 7.12, 4.409], [-2.525, 3.557, 4.414], [-1.258, 4.437, 4.405], [-5.052, 3.552, 4.418], [-3.793, 4.439, 4.409], [-3.782, 8.014, 4.415], [1.266, 1.807, 5.638], [0.003, 2.663, 5.654], [-7.562, 6.243, 5.652], [-7.552, 9.809, 5.67], [-5.036, 6.231, 5.677], [-6.297, 5.374, 5.675], [-1.264, 1.778, 5.672], [-6.302, 8.94, 5.668], [-3.79, 5.332, 5.674], [-2.526, 2.642, 5.686], [-1.262, 5.318, 5.682], [-2.532, 6.2, 5.695], [-6.314, 8.001, 6.847], [-8.804, 8.035, 6.858], [-7.554, 7.18, 6.855], [-2.518, 3.569, 6.9], [-5.073, 7.181, 6.902], [-3.798, 8.023, 6.916], [-3.782, 4.399, 6.908], [-2.544, 7.131, 6.919], [-1.242, 4.387, 6.922], [-10.033, 7.182, 6.918], [1.265, 4.418, 6.927], [0.021, 3.5, 6.948], [-2.513, 2.014, 8.559], [0.185, 1.75, 8.614], [-6.372, 6.674, 8.648], [-6.864, 9.566, 8.623], [-2.65, 4.9, 8.706], [-3.303, 7.559, 8.897], [1.326, 3.608, 9.973], [-7.972, 8.025, 10.132], [-5.294, 8.435, 10.206], [-3.864, 3.223, 10.27], [-4.546, 5.775, 10.219], [-1.223, 3.398, 10.218], [0.104, 5.119, 11.528], [-6.893, 9.921, 11.498], [0.379, 2.107, 11.598], [-3.345, 7.591, 11.625], [-6.473, 6.727, 11.605], [-2.694, 4.837, 11.666], [-7.996, 8.061, 12.939], [-4.603, 5.806, 12.982], [-1.283, 3.316, 13.035], [1.866, 4.199, 13.25], [-5.324, 8.496, 13.021], [-1.44, 6.629, 13.025], [-6.447, 6.747, 14.492], [-2.808, 4.782, 14.486], [0.605, 2.379, 14.504], [-6.689, 9.893, 14.539], [-3.435, 7.54, 14.474], [0.013, 5.193, 14.501], [-5.258, 8.431, 15.944], [-1.577, 6.63, 15.779], [1.917, 4.273, 15.969], [-7.899, 8.15, 16.05], [-4.685, 5.662, 16.027], [-1.26, 3.344, 15.953]]}, "structure_relaxed_in_r2scan": {"lattice_angstrom": [[2.518, 3.561, 0.0], [-10.071, 7.121, 0.0], [-5.405, 3.062, 28.992]], "species": ["Ga", "Ga", "Ga", "Ta", "Ta", "Ta", "Ni", "Ni", "Ni", "Ni", "Ni", "Ni", "Ga", "Ta", "Ga", "Ta", "Ta", "Ga", "C", "C", "C", "C", "C", "C", "C", "C", "C", "C", "C", "C", "C", "C", "C", "C", "C", "C", "C", "C", "C", "C", "C", "C", "C", "C", "C", "C", "C", "C", "C", "C", "C", "C", "C", "C", "C", "C", "C", "C", "C", "C", "C", "C", "C", "C", "C", "C", "C", "C", "C", "C", "C", "C", "C", "C", "C", "C", "C", "C", "C", "C", "C", "C", "C", "C", "C", "C", "C", "C", "C", "C", "C", "C", "C", "C", "C", "C", "C", "C", "C", "C", "C", "C", "C", "C", "C", "C", "C", "C", "C", "C", "C", "C", "C", "C", "C", "C", "C", "C", "C", "C", "C", "C", "C", "C", "C", "C", "C", "C", "C", "C", "C", "C", "C", "C", "C", "C", "C", "C", "C", "C", "C", "C", "C", "C", "C", "C", "C", "C", "C", "C", "C", "C", "C", "C", "C", "C", "C", "C", "C", "C", "C", "C", "Ga", "Ta", "Ta", "Ga", "Ta", "Ga", "Ni", "Ni", "Ni", "Ni", "Ni", "Ni", "Ta", "Ta", "Ga", "Ta", "Ga", "Ga", "Ni", "Ni", "Ni", "Ni", "Ni", "Ni", "Ta", "Ta", "Ta", "Ga", "Ga", "Ga", "Ni", "Ni", "Ni", "Ni", "Ni", "Ni"], "cartesian_positions_angstrom": [[-4.027, 6.453, -11.68], [-7.604, 8.547, -11.613], [-0.989, 3.584, -11.595], [-7.113, 5.658, -11.65], [-0.503, 0.814, -11.512], [-3.772, 3.205, -11.5], [-2.501, 4.99, -10.235], [-5.84, 7.431, -10.274], [-5.145, 4.863, -10.254], [-8.903, 6.651, -10.233], [0.819, 2.602, -10.149], [-2.42, 1.675, -10.126], [-7.062, 5.672, -8.88], [-3.956, 6.557, -8.728], [-0.479, 0.587, -8.571], [-7.569, 8.425, -8.635], [-1.058, 3.504, -8.58], [-3.812, 3.721, -8.507], [-1.235, 5.249, -6.954], [-2.518, 2.624, -6.929], [-2.49, 6.165, -6.931], [-1.209, 1.831, -6.925], [-5.043, 6.183, -6.896], [-6.318, 5.36, -6.901], [-7.567, 6.241, -6.899], [-3.778, 5.344, -6.909], [-6.318, 8.956, -6.894], [0.029, 2.689, -6.851], [1.254, 1.816, -6.864], [-7.573, 9.781, -6.861], [-2.511, 7.106, -5.696], [-3.769, 4.417, -5.685], [-3.784, 7.98, -5.699], [-5.045, 7.124, -5.686], [1.266, 4.457, -5.662], [-2.513, 3.539, -5.676], [-7.557, 7.154, -5.67], [-6.299, 8.016, -5.678], [-0.0, 0.034, -5.666], [-8.814, 8.02, -5.65], [-1.253, 4.434, -5.655], [0.009, 3.578, -5.639], [-2.518, 6.224, -4.416], [-3.779, 5.335, -4.419], [-6.296, 5.336, -4.421], [-1.258, 1.791, -4.406], [-6.288, 8.906, -4.409], [-5.04, 6.228, -4.415], [-7.55, 6.234, -4.414], [-2.52, 2.666, -4.404], [1.256, 1.788, -4.392], [-1.262, 5.337, -4.402], [-7.553, 9.792, -4.401], [0.002, 2.677, -4.388], [-7.553, 7.121, -3.147], [-6.294, 8.011, -3.147], [-2.518, 7.121, -3.147], [-3.777, 4.451, -3.147], [-5.036, 7.121, -3.147], [-3.777, 8.011, -3.147], [-2.518, 3.561, -3.147], [-1.259, 4.451, -3.147], [-7.553, 10.682, -3.147], [-8.812, 8.011, -3.147], [0.0, 3.561, -3.147], [-1.259, 0.89, -3.147], [-6.294, 8.902, -1.888], [-7.553, 6.231, -1.888], [-3.777, 5.341, -1.888], [-2.518, 6.231, -1.888], [-6.294, 5.341, -1.888], [-5.036, 6.231, -1.888], [-1.259, 5.341, -1.888], [-2.518, 2.67, -1.888], [-8.812, 8.902, -1.888], [-7.553, 9.792, -1.888], [-1.259, 1.78, -1.888], [0.0, 2.67, -1.888], [-7.553, 7.121, -0.629], [-6.294, 8.011, -0.629], [-2.518, 7.121, -0.629], [-3.777, 4.451, -0.629], [-5.036, 7.121, -0.629], [-3.777, 8.011, -0.629], [-2.518, 3.561, -0.629], [-1.259, 4.451, -0.629], [-7.553, 10.682, -0.629], [-8.812, 8.011, -0.629], [0.0, 3.561, -0.629], [1.259, 4.451, -0.629], [-6.294, 8.902, 0.629], [-7.553, 6.231, 0.629], [-3.777, 5.341, 0.629], [-2.518, 6.231, 0.629], [-6.294, 5.341, 0.629], [-5.036, 6.231, 0.629], [-1.259, 5.341, 0.629], [-2.518, 2.67, 0.629], [-8.812, 8.902, 0.629], [-7.553, 9.792, 0.629], [-1.259, 1.78, 0.629], [0.0, 2.67, 0.629], [-7.553, 7.121, 1.888], [-6.294, 8.011, 1.888], [-2.518, 7.121, 1.888], [-3.777, 4.451, 1.888], [-5.036, 7.121, 1.888], [-3.777, 8.011, 1.888], [-2.518, 3.561, 1.888], [-1.259, 4.451, 1.888], [-7.553, 10.682, 1.888], [-8.812, 8.011, 1.888], [0.0, 3.561, 1.888], [1.259, 4.451, 1.888], [-6.294, 8.902, 3.147], [-7.553, 6.231, 3.147], [-3.777, 5.341, 3.147], [-2.518, 6.231, 3.147], [-6.294, 5.341, 3.147], [-5.036, 6.231, 3.147], [-1.259, 5.341, 3.147], [-2.518, 2.67, 3.147], [-8.812, 8.902, 3.147], [-7.553, 9.792, 3.147], [-1.259, 1.78, 3.147], [0.0, 2.67, 3.147], [-8.802, 8.017, 4.387], [-7.551, 7.125, 4.394], [0.003, 0.016, 4.403], [0.0, 3.555, 4.406], [-6.294, 8.012, 4.4], [1.256, 4.45, 4.405], [-5.034, 7.123, 4.411], [-2.518, 3.558, 4.418], [-1.256, 4.443, 4.412], [-5.042, 3.556, 4.419], [-3.783, 4.442, 4.409], [-3.778, 8.01, 4.411], [1.269, 1.796, 5.638], [0.008, 2.652, 5.656], [-7.553, 6.23, 5.649], [-7.548, 9.796, 5.656], [-5.038, 6.225, 5.675], [-6.296, 5.362, 5.671], [-1.256, 1.763, 5.677], [-6.297, 8.931, 5.663], [-3.784, 5.335, 5.68], [-2.517, 2.632, 5.678], [-1.255, 5.316, 5.699], [-2.524, 6.194, 5.691], [-6.318, 7.999, 6.862], [-8.79, 8.024, 6.848], [-7.564, 7.154, 6.858], [-2.52, 3.557, 6.905], [-5.068, 7.167, 6.89], [-3.796, 8.005, 6.9], [-3.782, 4.395, 6.89], [-2.539, 7.132, 6.897], [-1.235, 4.377, 6.93], [-10.026, 7.169, 6.917], [1.259, 4.408, 6.924], [0.026, 3.473, 6.952], [-2.544, 1.938, 8.528], [0.213, 1.752, 8.572], [-6.324, 6.643, 8.634], [-6.748, 9.493, 8.55], [-2.694, 4.785, 8.719], [-3.283, 7.475, 8.885], [1.362, 3.546, 10.0], [-7.95, 8.011, 10.153], [-5.201, 8.385, 10.256], [-3.871, 3.091, 10.278], [-4.564, 5.686, 10.269], [-1.222, 3.27, 10.237], [0.094, 5.018, 11.523], [-6.825, 9.828, 11.492], [0.4, 2.027, 11.592], [-3.326, 7.473, 11.64], [-6.44, 6.684, 11.603], [-2.726, 4.72, 11.667], [-7.974, 8.009, 12.998], [-4.608, 5.697, 13.03], [-1.282, 3.24, 13.014], [1.874, 4.064, 13.181], [-5.227, 8.463, 13.01], [-1.478, 6.474, 13.037], [-6.38, 6.729, 14.496], [-2.835, 4.61, 14.501], [0.564, 2.283, 14.475], [-6.675, 9.796, 14.511], [-3.365, 7.47, 14.5], [0.043, 5.127, 14.482], [-5.168, 8.433, 15.949], [-1.616, 6.431, 15.898], [1.933, 4.136, 15.943], [-7.931, 8.057, 15.987], [-4.593, 5.698, 15.982], [-1.23, 3.322, 15.929]]}}, {"contact_face": "(110)", "contact_strains_percent": [4.1, 4.1], "area_angstrom2": 26.9, "formula": "C72Ga7Ni14Ta7", "electron_barrier_eV": 4.25, "hole_barrier_eV": 1.05, "interface_energy_J_per_m2": 3.63, "k_mesh": [6, 4, 1], "largest_force_eV_per_angstrom": 0.338, "relaxation_settled": true, "thickest_mixed_layer_angstrom": 0.0, "contact_atoms": 28, "contact_atoms_over_3.6_angstrom_from_the_semiconductors": 20, "structure_from_the_learned_potential": {"lattice_angstrom": [[2.518, 3.561, 0.0], [-5.035, 3.561, 0.0], [0.108, -0.52, 29.359]], "species": ["Ta", "Ni", "Ni", "Ga", "Ga", "Ni", "Ni", "Ta", "C", "C", "C", "C", "C", "C", "C", "C", "C", "C", "C", "C", "C", "C", "C", "C", "C", "C", "C", "C", "C", "C", "C", "C", "C", "C", "C", "C", "C", "C", "C", "C", "C", "C", "C", "C", "C", "C", "C", "C", "C", "C", "C", "C", "C", "C", "C", "C", "C", "C", "C", "C", "C", "C", "C", "C", "C", "C", "C", "C", "C", "C", "C", "C", "C", "C", "C", "C", "C", "C", "C", "C", "Ta", "Ni", "Ni", "Ga", "Ga", "Ni", "Ni", "Ta", "Ni", "Ta", "Ga", "Ni", "Ni", "Ta", "Ga", "Ni", "Ni", "Ta", "Ga", "Ni"], "cartesian_positions_angstrom": [[-2.579, 6.966, -10.805], [-2.308, 4.36, -10.705], [-0.014, 2.763, -10.629], [0.029, 5.308, -10.533], [-3.861, 4.995, -8.894], [-1.6, 6.114, -8.707], [1.234, 4.201, -8.659], [-1.266, 3.421, -8.525], [-1.267, 1.782, -6.935], [1.253, 1.851, -6.906], [-1.256, 5.331, -6.905], [-2.52, 2.63, -6.886], [-2.505, 6.165, -6.868], [-0.014, 2.673, -6.866], [0.01, 0.022, -5.696], [-3.78, 4.444, -5.685], [1.26, 4.436, -5.68], [-2.527, 3.563, -5.668], [-1.262, 4.43, -5.648], [-0.005, 3.571, -5.643], [-1.256, 1.778, -4.409], [-2.518, 6.233, -4.408], [-3.774, 5.341, -4.411], [-2.522, 2.67, -4.402], [-1.266, 5.342, -4.4], [0.001, 2.666, -4.394], [-2.518, 3.561, -3.147], [-1.259, 4.451, -3.147], [-2.518, 7.121, -3.147], [-3.777, 4.451, -3.147], [0.0, 3.561, -3.147], [-1.259, 0.89, -3.147], [-1.259, 5.341, -1.888], [-2.518, 2.67, -1.888], [-3.777, 5.341, -1.888], [-2.518, 6.231, -1.888], [-1.259, 1.78, -1.888], [0.0, 2.67, -1.888], [-2.518, 3.561, -0.629], [-1.259, 4.451, -0.629], [-2.518, 7.121, -0.629], [-3.777, 4.451, -0.629], [0.0, 3.561, -0.629], [1.259, 4.451, -0.629], [-1.259, 5.341, 0.629], [-2.518, 2.67, 0.629], [-3.777, 5.341, 0.629], [-2.518, 6.231, 0.629], [-1.259, 1.78, 0.629], [0.0, 2.67, 0.629], [-2.518, 3.561, 1.888], [-1.259, 4.451, 1.888], [-2.518, 7.121, 1.888], [-3.777, 4.451, 1.888], [0.0, 3.561, 1.888], [1.259, 4.451, 1.888], [-1.259, 5.341, 3.147], [-2.518, 2.67, 3.147], [-3.777, 5.341, 3.147], [-2.518, 6.231, 3.147], [-1.259, 1.78, 3.147], [0.0, 2.67, 3.147], [1.263, 4.451, 4.4], [-2.518, 3.559, 4.395], [0.0, 3.56, 4.401], [-3.778, 4.45, 4.408], [-1.262, 4.453, 4.412], [0.0, -0.004, 4.406], [-1.26, 1.8, 5.656], [-2.519, 2.661, 5.647], [0.009, 2.668, 5.668], [-1.264, 5.356, 5.683], [1.263, 1.781, 5.69], [-2.53, 6.208, 5.698], [-2.512, 3.556, 6.868], [-0.017, 0.066, 6.872], [-0.001, 3.596, 6.89], [-1.264, 0.9, 6.912], [-3.777, 4.381, 6.914], [-1.257, 4.441, 6.932], [-1.258, 2.802, 8.528], [-1.244, 5.583, 8.664], [1.588, 3.664, 8.71], [-3.702, 4.785, 8.9], [-0.042, 4.465, 10.538], [-2.515, 3.446, 10.633], [-0.226, 1.85, 10.71], [-2.467, 6.376, 10.806], [1.272, 3.969, 12.684], [-1.157, 2.95, 12.77], [-3.703, 4.647, 12.594], [-0.968, 5.566, 12.676], [-2.638, 3.873, 14.691], [-2.46, 6.422, 14.688], [0.05, 4.633, 14.682], [0.234, 1.858, 14.662], [1.065, 3.7, 16.691], [-1.261, 2.754, 16.59], [-3.748, 4.616, 16.764], [-1.169, 5.294, 16.69]]}, "structure_relaxed_in_r2scan": {"lattice_angstrom": [[2.518, 3.561, 0.0], [-5.035, 3.561, 0.0], [0.22, -0.511, 29.329]], "species": ["Ta", "Ni", "Ni", "Ga", "Ga", "Ni", "Ni", "Ta", "C", "C", "C", "C", "C", "C", "C", "C", "C", "C", "C", "C", "C", "C", "C", "C", "C", "C", "C", "C", "C", "C", "C", "C", "C", "C", "C", "C", "C", "C", "C", "C", "C", "C", "C", "C", "C", "C", "C", "C", "C", "C", "C", "C", "C", "C", "C", "C", "C", "C", "C", "C", "C", "C", "C", "C", "C", "C", "C", "C", "C", "C", "C", "C", "C", "C", "C", "C", "C", "C", "C", "C", "Ta", "Ni", "Ni", "Ga", "Ga", "Ni", "Ni", "Ta", "Ni", "Ta", "Ga", "Ni", "Ni", "Ta", "Ga", "Ni", "Ni", "Ta", "Ga", "Ni"], "cartesian_positions_angstrom": [[-2.645, 6.946, -10.774], [-2.398, 4.386, -10.668], [-0.051, 2.702, -10.614], [-0.01, 5.256, -10.553], [-3.925, 4.965, -8.863], [-1.615, 6.108, -8.717], [1.171, 4.052, -8.548], [-1.336, 3.426, -8.529], [-1.255, 1.796, -6.946], [1.249, 1.837, -6.902], [-1.272, 5.319, -6.907], [-2.539, 2.625, -6.886], [-2.513, 6.164, -6.862], [0.014, 2.691, -6.873], [0.013, 0.02, -5.695], [-3.776, 4.447, -5.685], [1.266, 4.447, -5.678], [-2.526, 3.552, -5.665], [-1.267, 4.427, -5.652], [-0.003, 3.577, -5.649], [-1.246, 1.78, -4.412], [-2.514, 6.226, -4.409], [-3.773, 5.339, -4.412], [-2.511, 2.665, -4.401], [-1.256, 5.343, -4.405], [0.009, 2.672, -4.398], [-2.518, 3.561, -3.147], [-1.259, 4.451, -3.147], [-2.518, 7.121, -3.147], [-3.777, 4.451, -3.147], [0.0, 3.561, -3.147], [-1.259, 0.89, -3.147], [-1.259, 5.341, -1.888], [-2.518, 2.67, -1.888], [-3.777, 5.341, -1.888], [-2.518, 6.231, -1.888], [-1.259, 1.78, -1.888], [0.0, 2.67, -1.888], [-2.518, 3.561, -0.629], [-1.259, 4.451, -0.629], [-2.518, 7.121, -0.629], [-3.777, 4.451, -0.629], [0.0, 3.561, -0.629], [1.259, 4.451, -0.629], [-1.259, 5.341, 0.629], [-2.518, 2.67, 0.629], [-3.777, 5.341, 0.629], [-2.518, 6.231, 0.629], [-1.259, 1.78, 0.629], [0.0, 2.67, 0.629], [-2.518, 3.561, 1.888], [-1.259, 4.451, 1.888], [-2.518, 7.121, 1.888], [-3.777, 4.451, 1.888], [0.0, 3.561, 1.888], [1.259, 4.451, 1.888], [-1.259, 5.341, 3.147], [-2.518, 2.67, 3.147], [-3.777, 5.341, 3.147], [-2.518, 6.231, 3.147], [-1.259, 1.78, 3.147], [0.0, 2.67, 3.147], [1.268, 4.449, 4.403], [-2.52, 3.558, 4.399], [0.004, 3.57, 4.4], [-3.773, 4.452, 4.41], [-1.264, 4.449, 4.412], [0.006, 0.004, 4.408], [-1.249, 1.802, 5.651], [-2.514, 2.65, 5.648], [0.01, 2.677, 5.661], [-1.266, 5.344, 5.678], [1.258, 1.78, 5.684], [-2.531, 6.207, 5.691], [-2.534, 3.538, 6.87], [-0.009, 0.062, 6.858], [0.019, 3.602, 6.883], [-1.249, 0.91, 6.904], [-3.772, 4.389, 6.9], [-1.265, 4.431, 6.944], [-1.188, 2.801, 8.526], [-1.179, 5.73, 8.551], [1.605, 3.672, 8.711], [-3.638, 4.816, 8.863], [-0.002, 4.528, 10.548], [-2.477, 3.519, 10.612], [-0.131, 1.838, 10.665], [-2.403, 6.4, 10.774], [1.372, 3.978, 12.676], [-1.097, 2.954, 12.706], [-3.641, 4.673, 12.629], [-0.933, 5.608, 12.682], [-2.503, 3.804, 14.671], [-2.415, 6.417, 14.659], [0.103, 4.636, 14.664], [0.191, 1.908, 14.657], [1.144, 3.664, 16.642], [-1.212, 2.762, 16.62], [-3.706, 4.598, 16.697], [-1.171, 5.302, 16.648]]}}, {"contact_face": "(111)", "contact_strains_percent": [5.2, -6.5], "area_angstrom2": 44.8, "formula": "C142Ga9Ni24Ta12", "electron_barrier_eV": 4.3, "hole_barrier_eV": 1.0, "interface_energy_J_per_m2": 3.68, "k_mesh": [6, 4, 1], "largest_force_eV_per_angstrom": 0.246, "relaxation_settled": true, "thickest_mixed_layer_angstrom": 0.0, "contact_atoms": 45, "contact_atoms_over_3.6_angstrom_from_the_semiconductors": 25, "structure_from_the_learned_potential": {"lattice_angstrom": [[2.518, 3.561, 0.0], [-7.553, 7.121, 0.0], [-3.417, 0.484, 31.063]], "species": ["Ga", "Ga", "Ga", "Ni", "Ni", "Ni", "Ta", "Ta", "Ta", "Ni", "Ni", "Ni", "C", "C", "C", "C", "C", "C", "C", "C", "C", "C", "C", "C", "C", "C", "C", "C", "C", "C", "C", "C", "C", "C", "C", "C", "C", "C", "C", "C", "C", "C", "C", "C", "C", "C", "C", "C", "C", "C", "C", "C", "C", "C", "C", "C", "C", "C", "C", "C", "C", "C", "C", "C", "C", "C", "C", "C", "C", "C", "C", "C", "C", "C", "C", "C", "C", "C", "C", "C", "C", "C", "C", "C", "C", "C", "C", "C", "C", "C", "C", "C", "C", "C", "C", "C", "C", "C", "C", "C", "C", "C", "C", "C", "C", "C", "C", "C", "C", "C", "C", "C", "C", "C", "C", "C", "C", "C", "C", "C", "C", "C", "C", "C", "C", "C", "C", "C", "C", "C", "C", "C", "C", "C", "C", "C", "C", "C", "C", "C", "C", "C", "C", "C", "C", "C", "C", "C", "C", "C", "C", "C", "C", "C", "Ni", "Ni", "Ni", "Ta", "Ta", "Ta", "Ni", "Ni", "Ni", "Ga", "Ga", "Ga", "Ni", "Ni", "Ni", "Ta", "Ta", "Ta", "Ni", "Ni", "Ni", "Ga", "Ga", "Ga", "Ni", "Ni", "Ni", "Ta", "Ta", "Ta", "Ni", "Ni", "Ni"], "cartesian_positions_angstrom": [[0.812, 2.294, -12.184], [-0.956, 5.768, -12.04], [-5.058, 5.899, -12.062], [-1.306, 3.256, -11.353], [-2.735, 7.218, -11.259], [-7.154, 7.18, -11.26], [-4.956, 8.124, -10.197], [0.702, 4.515, -10.198], [-3.09, 4.828, -10.16], [0.403, 2.17, -9.683], [-5.391, 5.709, -9.643], [-1.19, 6.095, -9.532], [-5.177, 10.064, -9.524], [-1.254, 4.453, -8.223], [-3.729, 7.947, -8.208], [-5.035, 7.124, -8.195], [0.013, 3.586, -8.169], [-0.018, 0.027, -8.172], [-6.311, 7.988, -8.175], [-2.536, 3.617, -8.163], [-2.466, 7.102, -8.139], [-3.778, 4.435, -8.109], [1.258, 4.456, -8.101], [-3.762, 8.902, -6.949], [-2.507, 2.662, -6.934], [-5.027, 9.764, -6.943], [1.258, 1.787, -6.947], [-5.03, 6.221, -6.94], [-0.001, 2.657, -6.922], [-1.245, 5.338, -6.926], [-2.504, 6.203, -6.922], [-1.253, 1.797, -6.918], [-3.778, 5.36, -6.914], [-3.778, 8.013, -5.676], [2.526, 3.55, -5.683], [-5.041, 7.118, -5.675], [-1.244, 4.447, -5.675], [-6.299, 8.009, -5.668], [-2.511, 3.571, -5.662], [1.273, 4.45, -5.653], [0.01, 3.562, -5.667], [-2.517, 7.12, -5.658], [-3.779, 4.456, -5.655], [-3.779, 8.895, -4.4], [-1.252, 5.337, -4.406], [-2.508, 2.673, -4.402], [-1.253, 1.779, -4.403], [-5.043, 6.225, -4.405], [1.263, 1.782, -4.413], [0.006, 2.664, -4.407], [-5.031, 9.788, -4.415], [-3.776, 5.343, -4.399], [-2.514, 6.23, -4.404], [-5.036, 7.121, -3.147], [-3.777, 8.011, -3.147], [-2.518, 3.561, -3.147], [-1.259, 4.451, -3.147], [-2.518, 7.121, -3.147], [-3.777, 4.451, -3.147], [-5.036, 10.682, -3.147], [-6.294, 8.011, -3.147], [0.0, 3.561, -3.147], [1.259, 4.451, -3.147], [-3.777, 8.902, -1.888], [-5.036, 6.231, -1.888], [-1.259, 5.341, -1.888], [-2.518, 2.67, -1.888], [-3.777, 5.341, -1.888], [-2.518, 6.231, -1.888], [1.259, 1.78, -1.888], [-5.036, 9.792, -1.888], [-1.259, 1.78, -1.888], [0.0, 2.67, -1.888], [-5.036, 7.121, -0.629], [-3.777, 8.011, -0.629], [-2.518, 3.561, -0.629], [-1.259, 4.451, -0.629], [-2.518, 7.121, -0.629], [-3.777, 4.451, -0.629], [-7.553, 7.121, -0.629], [-6.294, 8.011, -0.629], [0.0, 3.561, -0.629], [1.259, 4.451, -0.629], [-3.777, 8.902, 0.629], [-5.036, 6.231, 0.629], [-1.259, 5.341, 0.629], [-2.518, 2.67, 0.629], [-3.777, 5.341, 0.629], [-2.518, 6.231, 0.629], [1.259, 1.78, 0.629], [-5.036, 9.792, 0.629], [-1.259, 1.78, 0.629], [0.0, 2.67, 0.629], [-5.036, 7.121, 1.888], [-3.777, 8.011, 1.888], [-2.518, 3.561, 1.888], [-1.259, 4.451, 1.888], [-2.518, 7.121, 1.888], [-3.777, 4.451, 1.888], [-5.036, 10.682, 1.888], [-6.294, 8.011, 1.888], [0.0, 3.561, 1.888], [1.259, 4.451, 1.888], [-3.777, 8.902, 3.147], [-5.036, 6.231, 3.147], [-1.259, 5.341, 3.147], [-2.518, 2.67, 3.147], [-3.777, 5.341, 3.147], [-2.518, 6.231, 3.147], [-6.294, 8.902, 3.147], [-5.036, 9.792, 3.147], [-1.259, 1.78, 3.147], [0.0, 2.67, 3.147], [-2.517, 3.564, 4.4], [-1.261, 4.458, 4.402], [-5.041, 7.127, 4.41], [-2.519, 7.127, 4.405], [-3.78, 8.017, 4.414], [-7.548, 7.123, 4.406], [-0.0, 3.568, 4.413], [1.267, 4.451, 4.408], [-3.777, 4.452, 4.412], [-6.295, 8.015, 4.407], [-1.259, 5.339, 5.66], [-2.522, 2.675, 5.66], [-2.517, 6.232, 5.666], [-5.039, 6.232, 5.667], [-3.782, 8.909, 5.671], [-1.257, 1.788, 5.672], [-5.04, 9.802, 5.674], [0.006, 2.673, 5.675], [1.259, 1.783, 5.67], [-3.782, 5.346, 5.673], [-1.254, 4.435, 6.908], [-2.516, 3.587, 6.92], [-3.779, 4.445, 6.929], [0.005, 3.579, 6.933], [-3.776, 7.998, 6.931], [-2.528, 7.131, 6.93], [-5.036, 7.129, 6.933], [-6.294, 8.01, 6.942], [0.004, 0.024, 6.939], [1.265, 4.466, 6.952], [-3.778, 8.907, 8.108], [-1.25, 5.356, 8.105], [-2.554, 2.689, 8.137], [-6.279, 8.927, 8.167], [-2.49, 6.174, 8.158], [-5.019, 9.773, 8.173], [-5.042, 6.199, 8.176], [0.006, 2.678, 8.196], [-1.292, 1.852, 8.214], [-3.774, 5.34, 8.224], [-4.903, 10.421, 9.525], [-1.384, 7.25, 9.548], [0.392, 4.074, 9.638], [-5.434, 7.641, 9.679], [-1.934, 4.906, 10.141], [-3.214, 8.858, 10.204], [-0.069, 1.684, 10.2], [-5.419, 9.754, 11.275], [-2.311, 2.544, 11.238], [-3.682, 6.546, 11.327], [0.028, 3.866, 12.066], [-4.059, 4.027, 12.04], [-5.806, 7.498, 12.166], [-1.892, 5.226, 12.847], [-0.221, 1.574, 12.861], [-3.591, 8.669, 12.953], [-2.263, 2.761, 13.73], [-5.647, 9.884, 13.835], [-3.978, 6.28, 13.824], [-1.865, 7.416, 14.612], [-0.193, 3.957, 14.653], [-6.028, 7.48, 14.735], [-2.15, 5.118, 15.513], [-0.43, 1.576, 15.524], [-3.773, 8.704, 15.552], [-2.417, 2.748, 16.291], [-5.723, 9.902, 16.435], [-4.042, 6.417, 16.446], [-0.295, 3.929, 17.237], [-6.155, 7.512, 17.307], [-1.919, 7.55, 17.219], [-2.33, 5.176, 18.125], [-0.67, 1.53, 18.186], [-4.016, 8.605, 18.197]]}, "structure_relaxed_in_r2scan": {"lattice_angstrom": [[2.518, 3.561, 0.0], [-7.553, 7.121, 0.0], [-3.44, 0.31, 31.043]], "species": ["Ga", "Ga", "Ga", "Ni", "Ni", "Ni", "Ta", "Ta", "Ta", "Ni", "Ni", "Ni", "C", "C", "C", "C", "C", "C", "C", "C", "C", "C", "C", "C", "C", "C", "C", "C", "C", "C", "C", "C", "C", "C", "C", "C", "C", "C", "C", "C", "C", "C", "C", "C", "C", "C", "C", "C", "C", "C", "C", "C", "C", "C", "C", "C", "C", "C", "C", "C", "C", "C", "C", "C", "C", "C", "C", "C", "C", "C", "C", "C", "C", "C", "C", "C", "C", "C", "C", "C", "C", "C", "C", "C", "C", "C", "C", "C", "C", "C", "C", "C", "C", "C", "C", "C", "C", "C", "C", "C", "C", "C", "C", "C", "C", "C", "C", "C", "C", "C", "C", "C", "C", "C", "C", "C", "C", "C", "C", "C", "C", "C", "C", "C", "C", "C", "C", "C", "C", "C", "C", "C", "C", "C", "C", "C", "C", "C", "C", "C", "C", "C", "C", "C", "C", "C", "C", "C", "C", "C", "C", "C", "C", "C", "Ni", "Ni", "Ni", "Ta", "Ta", "Ta", "Ni", "Ni", "Ni", "Ga", "Ga", "Ga", "Ni", "Ni", "Ni", "Ta", "Ta", "Ta", "Ni", "Ni", "Ni", "Ga", "Ga", "Ga", "Ni", "Ni", "Ni", "Ta", "Ta", "Ta", "Ni", "Ni", "Ni"], "cartesian_positions_angstrom": [[0.781, 2.32, -12.136], [-0.994, 5.817, -12.067], [-5.079, 5.964, -12.086], [-1.337, 3.318, -11.376], [-2.768, 7.257, -11.266], [-7.378, 7.226, -11.192], [-4.996, 8.081, -10.256], [0.606, 4.683, -10.14], [-3.174, 4.834, -10.207], [0.428, 2.178, -9.67], [-5.526, 5.712, -9.65], [-1.318, 6.117, -9.534], [-5.053, 10.025, -9.486], [-1.273, 4.443, -8.21], [-3.74, 7.952, -8.204], [-5.053, 7.144, -8.203], [0.003, 3.581, -8.175], [-0.007, 0.024, -8.154], [-6.315, 8.02, -8.146], [-2.539, 3.603, -8.16], [-2.48, 7.118, -8.117], [-3.78, 4.434, -8.117], [1.254, 4.442, -8.109], [-3.78, 8.891, -6.946], [-2.518, 2.661, -6.935], [-5.034, 9.777, -6.924], [1.256, 1.794, -6.928], [-5.046, 6.223, -6.943], [-0.003, 2.669, -6.93], [-1.254, 5.334, -6.927], [-2.512, 6.207, -6.918], [-1.263, 1.795, -6.917], [-3.781, 5.365, -6.918], [-3.778, 8.008, -5.671], [2.521, 3.557, -5.664], [-5.038, 7.125, -5.674], [-1.253, 4.446, -5.664], [-6.294, 8.012, -5.666], [-2.517, 3.564, -5.668], [1.26, 4.451, -5.661], [0.002, 3.561, -5.664], [-2.519, 7.12, -5.661], [-3.78, 4.454, -5.659], [-3.776, 8.9, -4.409], [-1.258, 5.344, -4.404], [-2.514, 2.668, -4.407], [-1.253, 1.778, -4.406], [-5.035, 6.229, -4.41], [1.26, 1.778, -4.406], [0.004, 2.668, -4.405], [-5.034, 9.788, -4.405], [-3.776, 5.342, -4.401], [-2.518, 6.232, -4.403], [-5.036, 7.121, -3.147], [-3.777, 8.011, -3.147], [-2.518, 3.561, -3.147], [-1.259, 4.451, -3.147], [-2.518, 7.121, -3.147], [-3.777, 4.451, -3.147], [-5.036, 10.682, -3.147], [-6.294, 8.011, -3.147], [0.0, 3.561, -3.147], [1.259, 4.451, -3.147], [-3.777, 8.902, -1.888], [-5.036, 6.231, -1.888], [-1.259, 5.341, -1.888], [-2.518, 2.67, -1.888], [-3.777, 5.341, -1.888], [-2.518, 6.231, -1.888], [1.259, 1.78, -1.888], [-5.036, 9.792, -1.888], [-1.259, 1.78, -1.888], [0.0, 2.67, -1.888], [-5.036, 7.121, -0.629], [-3.777, 8.011, -0.629], [-2.518, 3.561, -0.629], [-1.259, 4.451, -0.629], [-2.518, 7.121, -0.629], [-3.777, 4.451, -0.629], [-7.553, 7.121, -0.629], [-6.294, 8.011, -0.629], [0.0, 3.561, -0.629], [1.259, 4.451, -0.629], [-3.777, 8.902, 0.629], [-5.036, 6.231, 0.629], [-1.259, 5.341, 0.629], [-2.518, 2.67, 0.629], [-3.777, 5.341, 0.629], [-2.518, 6.231, 0.629], [1.259, 1.78, 0.629], [-5.036, 9.792, 0.629], [-1.259, 1.78, 0.629], [0.0, 2.67, 0.629], [-5.036, 7.121, 1.888], [-3.777, 8.011, 1.888], [-2.518, 3.561, 1.888], [-1.259, 4.451, 1.888], [-2.518, 7.121, 1.888], [-3.777, 4.451, 1.888], [-5.036, 10.682, 1.888], [-6.294, 8.011, 1.888], [0.0, 3.561, 1.888], [1.259, 4.451, 1.888], [-3.777, 8.902, 3.147], [-5.036, 6.231, 3.147], [-1.259, 5.341, 3.147], [-2.518, 2.67, 3.147], [-3.777, 5.341, 3.147], [-2.518, 6.231, 3.147], [-6.294, 8.902, 3.147], [-5.036, 9.792, 3.147], [-1.259, 1.78, 3.147], [0.0, 2.67, 3.147], [-2.516, 3.561, 4.402], [-1.256, 4.449, 4.403], [-5.038, 7.122, 4.406], [-2.515, 7.12, 4.409], [-3.776, 8.008, 4.403], [-7.554, 7.119, 4.408], [0.003, 3.562, 4.409], [1.262, 4.451, 4.409], [-3.775, 4.448, 4.406], [-6.296, 8.011, 4.406], [-1.248, 5.338, 5.661], [-2.515, 2.675, 5.658], [-2.514, 6.223, 5.669], [-5.034, 6.224, 5.663], [-3.775, 8.893, 5.66], [-1.258, 1.788, 5.672], [-5.036, 9.79, 5.666], [0.006, 2.668, 5.675], [1.259, 1.778, 5.665], [-3.777, 5.341, 5.67], [-1.253, 4.421, 6.914], [-2.522, 3.576, 6.923], [-3.78, 4.45, 6.93], [0.011, 3.564, 6.944], [-3.776, 7.99, 6.92], [-2.52, 7.128, 6.935], [-5.035, 7.118, 6.927], [-6.293, 7.997, 6.928], [-0.006, 0.011, 6.925], [1.259, 4.461, 6.944], [-3.772, 8.903, 8.11], [-1.26, 5.348, 8.115], [-2.558, 2.665, 8.125], [-6.27, 8.896, 8.146], [-2.501, 6.178, 8.155], [-5.023, 9.768, 8.154], [-5.041, 6.21, 8.171], [0.018, 2.643, 8.204], [-1.296, 1.834, 8.207], [-3.772, 5.343, 8.211], [-5.001, 10.45, 9.486], [-1.264, 7.214, 9.546], [0.497, 4.062, 9.652], [-5.458, 7.643, 9.653], [-1.864, 4.906, 10.185], [-3.117, 8.719, 10.149], [-0.049, 1.71, 10.261], [-5.222, 9.704, 11.201], [-2.294, 2.513, 11.252], [-3.639, 6.508, 11.353], [0.042, 3.82, 12.094], [-4.014, 4.015, 12.064], [-5.795, 7.476, 12.12], [-1.856, 5.18, 12.88], [-0.285, 1.467, 12.89], [-3.552, 8.669, 12.925], [-2.257, 2.739, 13.768], [-5.66, 9.77, 13.803], [-3.944, 6.3, 13.808], [-1.799, 7.476, 14.642], [-0.116, 3.919, 14.672], [-6.061, 7.369, 14.672], [-2.109, 5.088, 15.494], [-0.45, 1.502, 15.516], [-3.847, 8.58, 15.546], [-2.415, 2.724, 16.35], [-5.82, 9.786, 16.386], [-4.152, 6.193, 16.391], [-0.302, 3.888, 17.245], [-6.197, 7.389, 17.259], [-2.003, 7.37, 17.222], [-2.404, 5.006, 18.121], [-0.638, 1.495, 18.144], [-4.08, 8.52, 18.152]]}}], "notes_on_the_results": {"notes": ["the search could add or remove atoms at the chemical potentials given, as if from a reservoir, and the interface energy includes what that gained; had the two crystals been their only source, with pure elements left over, the same cells would give 3.79 J/m², or less if those elements reacted in turn"]}, "run_times": ["structure search with the learned potential PET-MAD, 3 runs (100 to 198 atoms): 513 to 941 s each on 16 vCPUs (AMD EPYC).", "r²SCAN relaxation in our DFT code, 3 runs (100 to 198 atoms): 137 to 726 s each on 16 vCPUs (AMD EPYC).", "r²SCAN single point in our DFT code (198 atoms): 530 s on 16 vCPUs (Intel Xeon).", "r²SCAN single point in our DFT code, 2 runs (100 to 187 atoms): 55 to 207 s each on 16 vCPUs (AMD EPYC)."]}